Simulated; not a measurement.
{"formula": "MgInGaTe4", "space_group": "I-4", "property": "Seebeck coefficient against doping and temperature", "of": {"carriers": "electrons"}, "method": {"name": "Boltzmann equation at a constant relaxation time, on HSE06's bands with spin–orbit coupling, as our own script fitted them to its levels and r²SCAN's", "program": "The DFT code and BoltzTraP2 26.3.1", "known_error": "In our only tests with gaps over 1 eV in r²SCAN, on three oxides and TiCoSb, whose gaps reach 2.2 eV, it fell short of all 14 measured coefficients, typically by a third."}, "notes": ["BoltzTraP2 interpolated the bands from 267 k-points that symmetry leaves distinct, and misses further points near the edges by about 1 meV.", "Each mass is that of one parabolic band with as many electrons and the same conductivity or Seebeck coefficient.", "The values without an axis are for grains of all orientations side by side.", "While one sign of carrier conducts, the coefficient depends on how the relaxation time changes with energy, and not on its length. The second set of values has scattering in proportion to the density of states, which in doped crystals missed measurements by more, nearly always falling short, and sometimes had the wrong sign.", "Doping only moves the Fermi level in the static crystal's bands, which is crude at 10²¹ per cm³. Phonon drag and polarons are left out, and whether the crystal can be so doped or so heated isn't calculated.", "The remaining notes are on the crystal's structure and ground state.", "The gap in r²SCAN+rVV10 is typically 20 to 30% too narrow, by our tests.", "With spin–orbit coupling a gap in r²SCAN+rVV10 is usually too narrow, so it needn't be nearer the real one than the gap without."], "caution": "Some of these results are doubtful; see the notes after them.", "structure": {"cell": {"a": 6.189, "c": 12.177}, "sites": [["Mg", "2a", 0, 0, 0], ["In", "2c", 0, 0.5, 0.25], ["Ga", "2b", 0, 0, 0.5], ["Te", "8g", 0.2128, 0.2621, 0.6313]], "relaxed_in": "r²SCAN+rVV10", "starting_structure": "a calculated one, made by putting other elements into a structure from the Materials Project or the Crystallography Open Database and relaxing it with the learned potential PET-OMat"}, "values": {"net_doping_per_cm3": [1e+18, 1e+19, 1e+20, 1e+21], "seebeck_coefficient_microvolt_per_K": {"300 K": [-459, -269, -125, -51], "600 K": [-592, -397, -219, -96], "900 K": [-672, -475, -285, -131]}, "seebeck_coefficient_with_scattering_by_density_of_states_microvolt_per_K": {"300 K": [-379, -189, -51, -6], "600 K": [-486, -290, -117, -23], "900 K": [-559, -362, -176, -48]}, "seebeck_coefficient_by_axis_microvolt_per_K": {"a": {"300 K": [-459, -268, -126, -54], "600 K": [-595, -399, -222, -99], "900 K": [-676, -479, -290, -134]}, "c": {"300 K": [-461, -270, -123, -40], "600 K": [-584, -388, -207, -83], "900 K": [-656, -459, -269, -115]}}, "conductivity_over_relaxation_time_1e18_per_ohm_m_s": {"300 K": [0.06, 0.6, 5.8, 43], "600 K": [0.055, 0.54, 5.2, 40], "900 K": [0.047, 0.47, 4.5, 37]}, "conductivity_over_relaxation_time_by_axis_1e18_per_ohm_m_s": {"a": {"300 K": [0.071, 0.7, 6.7, 52], "600 K": [0.064, 0.64, 6.1, 49], "900 K": [0.056, 0.56, 5.4, 45]}, "c": {"300 K": [0.04, 0.4, 3.9, 24], "600 K": [0.036, 0.35, 3.4, 22], "900 K": [0.029, 0.29, 2.8, 20]}}, "undoped_seebeck_coefficient_microvolt_per_K": {"900 K": -102}, "undoped_seebeck_coefficient_with_scattering_by_density_of_states_microvolt_per_K": {"900 K": -43}, "undoped_seebeck_coefficient_by_axis_microvolt_per_K": {"a": {"900 K": -211}, "c": {"900 K": 199}}, "undoped_conductivity_over_relaxation_time_1e18_per_ohm_m_s": {"900 K": 6.9e-05}, "undoped_conductivity_over_relaxation_time_by_axis_1e18_per_ohm_m_s": {"a": {"900 K": 7.6e-05}, "c": {"900 K": 5.5e-05}}, "undoped_carriers_of_each_sign_per_cm3": {"900 K": 800000000000000.0}, "fermi_level_above_the_conduction_band_bottom_eV": {"300 K": [-0.07, 0.0, 0.09, 0.28], "600 K": [-0.21, -0.08, 0.05, 0.26], "900 K": [-0.38, -0.2, -0.01, 0.23]}, "conductivity_mass_in_electron_masses": {"300 K": [0.47, 0.47, 0.49, 0.66], "600 K": [0.52, 0.52, 0.54, 0.7], "900 K": [0.6, 0.6, 0.62, 0.76]}, "seebeck_mass_in_electron_masses": {"300 K": [0.77, 0.79, 1.0, 1.7], "600 K": [1.1, 1.1, 1.2, 1.7], "900 K": [1.3, 1.3, 1.4, 1.7]}, "highest_power_factor_over_relaxation_time_1e10_W_per_m_K2_s": {"300 K": 11, "600 K": 37, "900 K": 64}, "doping_at_that_power_factor_per_cm3": {"300 K": 1e+21, "600 K": 9e+20, "900 K": 9e+20}, "seebeck_coefficient_at_that_power_factor_microvolt_per_K": {"300 K": -51, "600 K": -102, "900 K": -138}, "with_a_coefficient_of_at_least_100_microvolt_per_K": {"highest_power_factor_over_relaxation_time_1e10_W_per_m_K2_s": {"300 K": 10}, "doping_at_that_power_factor_per_cm3": {"300 K": 2e+20}, "seebeck_coefficient_at_that_power_factor_microvolt_per_K": {"300 K": -100}}, "gap_of_these_bands_eV": 1.86}, "ground_state": {"method": "r²SCAN+rVV10", "program": "dft", "energy_above_hull_meV_per_atom": 0, "magnetic_order": "none"}, "notes_on_the_results": {"notes": ["The bands are r²SCAN's, corrected by a fit to HSE06's own levels at 43 k-points. Near the edges the fit misses a point that is left out of it by about 2 meV, on average.", "The bands have a gap of 1.86 eV, against a gap of 1.50 eV in r²SCAN with spin–orbit coupling.", "Within 0.3 eV of their bottom, the conduction bands have minima at the zone-boundary point k = (0, 0, 1) (one valley), at Γ (one valley, 0.01 eV higher), at the zone-boundary point k = (0.5, 0.5, 0) (2 valleys, 0.07 eV higher), at the zone-boundary point k = (0, 0, 1) (one valley, 0.12 eV higher) and further off at other points. Here k is in the reciprocal axes of the conventional cell. Valleys with a barrier of under 15 meV between them count as one.", "The undoped values hang on the gap, and the coefficient above all on the assumption that electrons and holes have the same relaxation time. At 900 K they hold only for a perfect crystal, since a real one's defects can outnumber so few carriers. At 900 K the coefficient can be tens of μV/K off, since the sums count no state over 18 kT from the Fermi level. At 300 and 600 K the gap is too wide for the sums to give them.", "The highest power factor is sought among the dopings of 10¹⁷ to 10²¹ per cm³ that give the coefficient the carriers' own sign, and leave the Fermi level within 0.5 eV of the gap. At 300 K it is still rising at one of those limits. At 300 K its coefficient is under 100 μV/K in size, so the carriers' own conduction of heat would leave a poor thermoelectric."]}, "run_times": {"this_property": ["r²SCAN single point, 2 runs (7 atoms): 4 s (36 k-points) and 10 s (200 k-points) on 4 vCPUs (AMD EPYC 9R45).", "r²SCAN single point with band energies, 2 runs (7 atoms, 36 k-points): 13 s (bands at 62 k-points) and 16 s (bands at 27 k-points) on 4 vCPUs (AMD EPYC).", "r²SCAN+SOC single point with band energies, 5 runs (7 atoms, 36 k-points): from 13 s (bands at 15 k-points) to 53 s (bands at 104 k-points) on 16 vCPUs, summing to 2.2 min.", "r²SCAN+SOC single point with band energies (7 atoms, 36 k-points, bands at 5 k-points): 31 s on 4 vCPUs (Intel Xeon).", "Gaussian-process model of a hybrid's correction to the bands, 3 runs: 1 to 2 s each on 4 vCPUs (AMD EPYC), summing to 5 s.", "HSE06+SOC single point with band energies, 2 runs (7 atoms, 16 k-points, light settings): 3.2 min (bands at 21 k-points) and 3.7 min (bands at 17 k-points) on 16 vCPUs (Intel Xeon).", "BoltzTraP2, band interpolation and Boltzmann transport (7 atoms, 14 bands, 267 irreducible k-points): 15 s on 4 vCPUs (AMD EPYC).", "BoltzTraP2, band interpolation and search for valleys (7 atoms, 14 bands, 267 irreducible k-points): 11 s on 4 vCPUs (AMD EPYC).", "Together these used 2.5 vCPU-hours."]}}